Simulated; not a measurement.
{"formula": "TiTaC", "space_group": "P3m1", "property": "magnetic moments under pressure", "method": {"name": "r²SCAN, from cells of slightly less and more volume with the shape and atoms relaxed, at 0 K", "program": "dft", "known_error": "In our tests of r²SCAN on three strongly magnetic metals, the net moment's fall with pressure was within 12% of the measured one in two of them, but three times too small in YFe₂, and in 29 crystals whose d ln m/d ln V was 1 or more, another meta-GGA found no magnetic order in half, and typically differed by a factor of two in the rest."}, "notes": ["The values leave out spin–orbit coupling."], "caution": "Some of these results are doubtful; see the notes after them.", "structure": {"cell": {"a": 3.074, "c": 4.918}, "sites": [["Ti", "1a", 0, 0, 0], ["Ta", "1b", "1/3", "2/3", 0.4974], ["C", "1c", "2/3", "1/3", 0.2412]], "relaxed_in": "r²SCAN", "starting_structure": "a calculated one from the Alexandria database"}, "values": {"log_moment_slope_with_log_volume": 0.98, "hydrostatic_bulk_modulus_GPa": 205}, "ground_state": {"method": "r²SCAN", "program": "dft", "energy_above_hull_meV_per_atom": 51, "magnetic_order": "ferromagnetic", "kind_of_order_is_decided_in_this_method": false}, "notes_on_the_results": {"notes": ["With 2% less and more volume (steps of 0.02 in ln V), and the shape and atoms relaxed, in the same magnetic order, the pressure changes by +4.29 and −3.92 GPa, which is a bulk modulus of 205 GPa. Each 1% of volume changes a by 0.32% and c by 0.36%.", "The integral of the spin density's size, which is 0.17 μB per atom, changes by −2.29% when squeezed and by +1.64% when stretched, so d ln m/d ln V is 0.98. The net moment changes by −0.012 and +0.008 μB per formula unit.", "Its elastic constants didn't settle whether the structure is mechanically stable, and these results are for it with its symmetry kept.", "The remaining notes are on the crystal's structure and ground state.", "The magnetic order is undecided, since a rougher run with opposed spins, which are slight within the atomic spheres, ended near or below parallel spins and wasn't followed up. DFT often gives a metal weak moments that the real one lacks, so this one's may not be real."]}, "run_times": {"this_property": ["r²SCAN relaxation in a fixed cell, 5 runs (3 atoms, 6,561 k-points, spin-polarised): from 14 s (1 step) to 34 s (4 steps) on 16 vCPUs (AMD EPYC), summing to 2.0 min."]}}